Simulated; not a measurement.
{"reaction": "IrCp(CO)(SMe2) → IrCp(SMe2) + CO", "what": "Loss of CO from carbonyl(cyclopentadienyl)(dimethyl sulfide)iridium as a neutral molecule, in the gas", "ligands": {"Cp": "cyclopentadienyl", "CO": "carbonyl", "SMe2": "dimethyl sulfide"}, "about": "Each species is calculated as one uncharged molecule in vacuum, in its lowest form found, whatever its form in a real solid, liquid or vapour. Molecules are chosen to fill series, and some have never been made.", "series": ["Loss of CO from MCp(CO)(SMe2) as a neutral molecule, in the gas", "Loss of CO from IrCp(CO)Z (Z neutral) as a neutral molecule, in the gas"], "method": {"program": "The DFT code, in Gaussian basis sets, with all electrons and scalar relativity (X2C).", "structures": "Shapes, conformers and spins were searched with the learned potential OrbMol-v2. The lowest few of each spin were then relaxed in PBE0-D3(BJ), which also gave the harmonic vibrations. That used x2c-TZVPPall on C and H, and the energies' basis on other atoms.", "energies": "Single points on those structures, each with a search for lower electronic states, in x2c-TZVPPall (quadruple zeta from K on) with added diffuse functions, and with no counterpoise correction. Open shells are unrestricted, and so is a singlet where that lowers it. Each species has the spin that is lowest in ωB97M-V, which is the main method. ωB97M(2) is a double hybrid. Its second-order term can fail badly for a partly filled d shell, above all in the first row.", "CCSD(T)": "On restricted Hartree–Fock orbitals, in x2c-TZVPPall, plus MP2's change on going to x2c-QZVPPall with added diffuse functions. Hf to Hg instead have cc-pwCVTZ-PP and cc-pwCVQZ-PP, with core potentials. The valence is correlated, with any shells just under it, and the rest is frozen. It isn't extrapolated to a complete basis.", "thermal_terms": "An ideal gas at 1 bar, of rigid rotors with PBE0-D3(BJ)'s unscaled harmonic vibrations. The entropy of modes under about 100 cm⁻¹ is damped by Grimme's formula. Only one conformer counts, so entropies and free energies of floppy molecules are rough. All the methods share these terms, and the spin–orbit shift.", "charges_and_bond_orders": "Intrinsic charges and spin populations come from the DFT code's own form of intrinsic atomic orbitals, and bond orders are Wiberg–Mayer indices in similar orbitals.", "spin_orbit_coupling": "Its shift is that of self-consistent two-component PBE0, in a triple-zeta basis with spin–orbit core potentials on heavy atoms. A light degenerate radical has its first-order lowering instead, and a free F, Cl or Br atom has its hydride's shift plus that lowering (an atom's from the DFT code's built-in PBE atom)."}, "check_against_measurements": "This reaction counts as unchecked, as the check had too few cases like it. On 25 measured binding enthalpies of neutral ligands (mostly CO on transition metals, and amines and ethers on group 13), ωB97M-V is off by a mean of 13 kJ/mol (12%), and misses the marks that were set beforehand.", "check_of_the_search": "Of 139 random reactions that were searched again, with 2.5 times the effort and other random starts, 0 of 263 species and 2 of 32 saddles came out over 4 kJ/mol lower. The largest fall in a barrier was 41 kJ/mol (13%). The reaction enthalpies moved by a mean of 0.1 kJ/mol (0.04%). That leaves out 1 whose repeat hadn't ended.", "doubts": ["Some of these results are doubtful; see the notes after them."], "products_less_reactants": {"enthalpy_at_298_K_kJ_per_mol": {"ωB97M-V": 274.0, "PBE0-D3(BJ)": 299.5, "r²SCAN-D4": 305.0, "ωB97M(2)": 285.2, "CCSD(T)": 275.9}, "agreement": "The 5 values agree on its sign. They span 31 kJ/mol, or 11% of ωB97M-V's.", "its_parts_kJ_per_mol": {"ωB97M-V electronic energy": 287.9, "spin–orbit shift": -4.8, "PBE0-D3(BJ) zero-point energy": -13.0, "heating to 298 K": 4.0}, "PBE0-D3(BJ)_entropy_at_298_K_J_per_mol_K": 168, "ωB97M-V_Gibbs_energy_at_1_bar_kJ_per_mol": {"298 K": 224, "500 K": 190, "700 K": 156}, "D3(BJ)_dispersion's_part_of_PBE0's_value_kJ_per_mol": 14.5}, "the_broken_bond_in_PBE0-D3(BJ)": {"ligand": "CO", "distances_Å": {"Ir–C": 1.809}, "bond_order": 1.33, "relaxed_force_constant_N_per_m": 494, "ligand's_intrinsic_charge_e": -0.27, "ligand's_Bader_charge_e": -0.31, "electronic_energy_to_part_the_unrelaxed_fragments_kJ_per_mol": 367, "their_relaxation_afterwards_kJ_per_mol": {"the rest": -46, "the ligand": -7}}, "ceilings_on_the_rate": {"method": "A rough ceiling, as no path was searched: the equilibrium constant, times the rate at which the two products would rejoin if every collision of hard spheres 5 Å across did so, and at most kT/h. A barrier to rejoining, a change of spin or the need to line up makes the real rate lower, perhaps by powers of ten. It's the forward rate alone, in the high-pressure limit, so a small molecule at a reactor's pressure can be far slower, and a surface far faster. The rates aren't checked against measurements, and an error of 10 kJ/mol changes one 8-fold at 300 °C. The methods share their entropies, whose error can be tenfold too, and isn't in the spread.", "200 °C": {"log10_of_the_rate_per_s": {"ωB97M-V": -11.6, "PBE0-D3(BJ)": -14.4, "r²SCAN-D4": -15.0, "ωB97M(2)": -12.8, "CCSD(T)": -11.8}, "spread_across_methods_in_powers_of_ten": 3.4, "in_ωB97M-V": {"set_by": "the products' parting", "ΔH_kJ_per_mol": 274, "log10_of_the_prefactor_of_exp(−ΔH/RT)_per_s": 18.6}}, "300 °C": {"log10_of_the_rate_per_s": {"ωB97M-V": -6.3, "PBE0-D3(BJ)": -8.7, "r²SCAN-D4": -9.2, "ωB97M(2)": -7.4, "CCSD(T)": -6.5}, "spread_across_methods_in_powers_of_ten": 2.8, "in_ωB97M-V": {"set_by": "the products' parting", "ΔH_kJ_per_mol": 273, "log10_of_the_prefactor_of_exp(−ΔH/RT)_per_s": 18.5}}, "400 °C": {"log10_of_the_rate_per_s": {"ωB97M-V": -2.7, "PBE0-D3(BJ)": -4.6, "r²SCAN-D4": -5.1, "ωB97M(2)": -3.5, "CCSD(T)": -2.8}, "spread_across_methods_in_powers_of_ten": 2.4, "in_ωB97M-V": {"set_by": "the products' parting", "ΔH_kJ_per_mol": 272, "log10_of_the_prefactor_of_exp(−ΔH/RT)_per_s": 18.5}}}, "species": [{"species": "IrCp(CO)(SMe2)", "name": "carbonyl(cyclopentadienyl)(dimethyl sulfide)iridium", "formula": "C8H11IrOS", "spin": "singlet", "spins_tried": ["singlet", "triplet"], "starts_relaxed": {"by the learned potential": 38, "by DFT, until clearly higher": 4}, "in_PBE0-D3(BJ)": {"bonds_to_the_centre": [{"ligand": "Cp", "count": 1, "binds": "by 5 of its 5 possible donor atoms", "distances_Å": {"Ir–C": [2.197, 2.271, 2.271, 2.289, 2.289]}, "sum_of_those_bonds'_orders": 1.15, "ligand's_intrinsic_charge_e": -0.45}, {"ligand": "CO", "count": 1, "distances_Å": {"Ir–C": 1.809}, "bond_order": 1.33, "relaxed_force_constant_N_per_m": 494, "ligand's_intrinsic_charge_e": -0.27}, {"ligand": "SMe2", "count": 1, "distances_Å": {"Ir–S": 2.249}, "bond_order": 0.61, "relaxed_force_constant_N_per_m": 212, "ligand's_intrinsic_charge_e": 0.3}], "angles_degrees": {"C–Ir–Cp": [141], "C–Ir–S": [90], "Cp–Ir–S": [129]}, "centre's_charge_e": {"intrinsic": 0.42, "Bader": 0.38}, "dipole_moment_D": 2.87, "highest_filled_level_eV": -5.08, "orbital_gap_eV": 4.74, "zero_point_energy_kJ_per_mol": 448.8, "entropy_at_298_K_J_per_mol_K": 467, "strongest_harmonic_infrared_bands_[cm⁻¹,km/mol]": [[611, 33], [812, 66], [1045, 36], [2026, 880], [3057, 42]], "atoms_Å": "Ir 0.000 0.000 0.000; C -1.752 0.638 1.327; C -1.787 1.425 0.129; C -0.603 2.189 0.063; C 0.196 1.831 1.197; C -0.547 0.912 2.007; H -2.525 -0.040 1.655; H -2.589 1.436 -0.591; H -0.338 2.894 -0.707; H 1.157 2.253 1.447; H -0.233 0.493 2.948; C 1.665 -0.568 -0.419; O 2.713 -0.970 -0.712; C -0.212 -3.304 -0.547; S -0.890 -1.736 -1.120; C -0.273 -1.813 -2.811; H -0.499 -3.409 0.497; H -0.636 -4.119 -1.136; H 0.874 -3.297 -0.626; H -0.695 -2.686 -3.311; H -0.602 -0.902 -3.307; H 0.815 -1.855 -2.814"}}, {"species": "IrCp(SMe2)", "name": "(cyclopentadienyl)(dimethyl sulfide)iridium", "formula": "C7H11IrS", "spin": "singlet", "spins_tried": ["singlet", "triplet"], "electronic_energies_of_other_low_spins_over_this_one_kJ_per_mol": {"triplet": {"ωB97M-V": 4.8, "PBE0-D3(BJ)": 10.8, "r²SCAN-D4": 12.7, "ωB97M(2)": 22.5}}, "starts_relaxed": {"by the learned potential": 98, "by DFT, until clearly higher": 3}, "in_PBE0-D3(BJ)": {"bonds_to_the_centre": [{"ligand": "Cp", "count": 1, "binds": "by 5 of its 5 possible donor atoms", "distances_Å": {"Ir–C": [2.148, 2.166, 2.192, 2.239, 2.241]}, "sum_of_those_bonds'_orders": 1.68, "ligand's_intrinsic_charge_e": -0.38}, {"ligand": "SMe2", "count": 1, "distances_Å": {"Ir–S": 2.064}, "bond_order": 1.03, "relaxed_force_constant_N_per_m": 362, "ligand's_intrinsic_charge_e": 0.19}], "angles_degrees": {"Cp–Ir–S": [178]}, "centre's_charge_e": {"intrinsic": 0.2, "Bader": 0.2}, "dipole_moment_D": 2.43, "highest_filled_level_eV": -4.68, "orbital_gap_eV": 3.35, "zero_point_energy_kJ_per_mol": 422.4, "entropy_at_298_K_J_per_mol_K": 437, "strongest_harmonic_infrared_bands_[cm⁻¹,km/mol]": [[679, 17], [710, 28], [802, 53], [1038, 128], [3051, 46]], "atoms_Å": "Ir 0.000 0.000 0.000; C 1.284 -0.328 1.805; C 1.008 1.040 1.645; C -0.429 1.226 1.733; C -1.034 -0.024 1.989; C 0.012 -0.997 1.902; H 2.252 -0.800 1.785; H 1.730 1.827 1.490; H -0.936 2.176 1.664; H -2.083 -0.220 2.130; H -0.120 -2.064 1.994; C -1.632 -0.127 -3.137; S -0.179 -0.149 -2.051; C 1.061 -0.225 -3.373; H -2.502 -0.094 -2.486; H -1.651 -1.028 -3.752; H -1.603 0.756 -3.776; H 2.031 -0.264 -2.884; H 0.905 -1.118 -3.980; H 0.988 0.665 -4.000"}}, {"species": "CO", "name": "carbon monoxide", "formula": "CO", "smiles": "[C-]#[O+]", "spin": "singlet"}], "notes_on_the_results": {"doubts": ["In ωB97M-V the triplet of IrCp(SMe2) is only 5 kJ/mol higher, which is too little to be sure of its spin."]}, "run_times": ["search over shapes, conformers and spins, with the learned potential OrbMol-v2, 3 runs (2 to 22 atoms): 11 to 202 s each on 4 vCPUs (AMD EPYC, Intel Xeon).", "PBE0-D3(BJ) relaxations and vibrations, in the DFT code (22 atoms): 672 s on 16 vCPUs (AMD EPYC).", "single points in four functionals, with PBE0's charges and bond orders, in the DFT code (22 atoms): 133 s on 16 vCPUs (AMD EPYC).", "PBE0-D3(BJ) relaxations and vibrations, in the DFT code (20 atoms): 1,451 s on 8 vCPUs (AMD EPYC).", "single points in four functionals, with PBE0's charges and bond orders, in the DFT code, 2 runs (20 atoms): 500 to 700 s each on 8 vCPUs (AMD EPYC).", "PBE0-D3(BJ) relaxations and vibrations, in the DFT code (2 atoms): 6 s on 4 vCPUs (AMD EPYC).", "single points in four functionals, with PBE0's charges and bond orders, in the DFT code (2 atoms): 9 s on 4 vCPUs (AMD EPYC).", "PBE0 single points without and with spin–orbit coupling, in the DFT code, 2 runs (20 to 22 atoms): 23 to 24 s each on 8 vCPUs (AMD EPYC).", "CCSD(T) in a triple-zeta basis, and MP2 in a quadruple-zeta one, in the DFT code (22 atoms): 46 s on one H200.", "CCSD(T) in a triple-zeta basis, and MP2 in a quadruple-zeta one, in the DFT code (20 atoms): 688 s on 32 vCPUs (AMD EPYC).", "PBE0 single points without and with spin–orbit coupling, in the DFT code (2 atoms): 3 s on 4 vCPUs (AMD EPYC).", "CCSD(T) in a triple-zeta basis, and MP2 in a quadruple-zeta one, in the DFT code (2 atoms): 3 s on 4 vCPUs (AMD EPYC).", "PBE0-D3(BJ) single points of the two unrelaxed fragments, in the DFT code (20 atoms): 118 s on 8 vCPUs (AMD EPYC)."]}